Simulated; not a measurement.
{"formula": "NaNbON", "space_group": "Pbcm", "property": "band gap", "method": {"name": "HSE06, without phonons or spin–orbit coupling", "program": "dft", "known_error": "In our tests HSE06 closed several narrow gaps, of up to 0.3 eV, and an optical one of 0.75 eV. A zero can also be false where the real crystal has a lower symmetry."}, "notes": ["The calculation keeps the crystal's symmetry, so it could miss a gap that needs orbitals or charges to order, or atoms to pair."], "structure": {"cell": {"a": 7.812, "b": 6.29, "c": 4.435}, "sites": [["Na", "4d", 0.117, 0.0949, 0.25], ["Nb", "4d", 0.3807, 0.5905, 0.25], ["O", "4d", 0.1614, 0.4688, 0.25], ["N", "4d", 0.4022, 0.9171, 0.25]], "relaxed_in": "r²SCAN", "starting_structure": "a calculated one from the Open Quantum Materials Database"}, "values": {"band_gap_eV": 0.0}, "ground_state": {"method": "r²SCAN", "program": "dft", "energy_above_hull_meV_per_atom": 92, "band_gap_eV": 0.0, "magnetic_order": "none"}, "run_times": {"this_property": ["HSE06 single point with band energies (16 atoms, 90 k-points, bands at 10 k-points): 44 s on 16 vCPUs (Intel Xeon).", "HSE06 single point (16 atoms, 90 k-points): 29 s on 16 vCPUs (Intel Xeon).", "Together these used 19 vCPU-minutes."]}}